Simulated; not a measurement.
{"formula": "Au5ZnBi", "space_group": "P4/mmm", "property": "optical response and colour of a metal", "method": {"name": "r²SCAN", "program": "dft", "known_error": "In our tests on 21 metals, its reflectance near 633 nm missed the measured one by 4 percentage points in the median, but by 19 to 28 in copper, TiN and AuAl₂, and in an earlier test by 38 in VN."}, "notes": ["The spectrum is that of independent particles, without local fields or spin–orbit coupling. The free electrons' damping isn't calculated, but taken as 0.1 eV. The transitions between bands are smeared by 0.1 eV, and their lifetimes, which would smooth peaks and dips, are left out.", "A reflectance is a flat surface's at normal incidence, and the colour is that of its mirror reflection in daylight. They and ε are means over polarisations. The film is free-standing and has that mean ε, and the sunlight is AM1.5G. The sphere is far smaller than the wavelength, and a value for a range is a mean over photon energy.", "r²SCAN puts the filled d bands of Au too high, so any transitions from them begin too low, in a true metal by some tenths of an eV.", "The lowest plasmon is taken as the first energy at which ε₁ rises through zero with an ε₂ under 2, or under 5 if that zero is sharp."], "values": {"unscreened_plasma_energy_of_free_electrons_eV": 5.94, "least_unscreened_plasma_energy_over_polarisations_eV": 5.66, "polarisation_of_plasmon_and_onset": "none, as they are those of the mean ε", "lowest_plasmon_eV": null, "interband_onset_eV": null, "reflectance_percent": {"450 nm": 66, "550 nm": 70, "633 nm": 77, "650 nm": 78}, "permittivity_at_633_nm": {"ε1": -17, "ε2": 13}, "interband_ε2": {"0.5 eV": 157, "0.75 eV": 111, "1 eV": 62, "1.25 eV": 29, "1.5 eV": 19, "2 eV": 12, "3 eV": 7.4, "5 eV": 4.9}, "plasmonic_quality_−ε1/ε2_at_633_nm": 1.4, "colour_CIELAB": {"L*": 88, "a*": 1, "b*": 4, "C*": 5}, "sunlight_absorbed_by_an_opaque_piece_percent": 22, "daylight_through_a_10_nm_film_percent": 28, "width_of_hyperbolic_range_eV": 0.0, "absorption_of_a_small_sphere_in_water_um2_per_um3": {"400 to 700 nm": 19, "700 to 1350 nm": 2.1}, "mean_interband_ε2_from_800_to_2500_nm": 70}, "structure": {"cell": {"a": 3.986, "c": 8.779}, "sites": [["Au", "1a", 0, 0, 0], ["Au", "4i", 0, 0.5, 0.237], ["Zn", "1c", 0.5, 0.5, 0], ["Bi", "1b", 0, 0, 0.5]], "relaxed_in": "r²SCAN", "starting_structure": "a calculated one from the Alexandria database"}, "ground_state": {"method": "r²SCAN", "program": "dft", "energy_above_hull_meV_per_atom": 68, "magnetic_order": "none"}, "notes_on_the_results": {"notes": ["The free electrons' plasma energy is 5.94 eV (6.1 across c and 5.7 along c). The mean ε₁ first rises through zero at 9.22 eV, but with an ε₂ of 2.3 that is too damped to count as a plasmon. With such a loss a zero counts only if its width is under a fifth of its energy, and this one's width is more than that energy. The mean ε has no plasmon up to 22 eV.", "The mean ε₂ of the transitions between bands is already over 1 at 0.3 eV, the lowest energy that is looked at, so no onset is given.", "At 633 nm, by axis, ε is −15 + 13i across c and −22 + 12i along c. Depending on the polarisation, it reflects 73% across c and 84% along c, a contrast of 10 points by the unrounded values.", "The absorption of a small sphere of it in water has no strong, clear peak between 0.5 and 5 eV, but rises to 100 μm² per μm³ by 5 eV. The sphere's plasmon needs ε₁ near −3.5 and a small ε₂."]}, "run_times": {"this_property": ["r²SCAN single point with independent-particle optics (7 atoms, 432 k-points, 105 bands, k·p interpolation between the k-points): 77 s on 4 vCPUs (AMD EPYC)."]}}